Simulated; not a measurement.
{"formula": "BiCuMgS3", "space_group": "P2_1/m", "property": "effective masses", "method": {"name": "r²SCAN without spin–orbit coupling or phonons, as the bare bands' conductivity masses, averaged over each edge's carriers at 300 K", "program": "The DFT code and BoltzTraP2 26.3.1"}, "notes": ["A carrier's mass is the harmonic mean over directions.", "The distance to the next band is the least at one k-point, among the states within 0.1 eV of the edge.", "Spin–orbit coupling on its heavy atoms can change the masses markedly.", "Coordinates of k are in the reciprocal axes of the conventional cell.", "The remaining notes are on the crystal's structure and ground state.", "The ground state's two gaps alone don't show whether spin–orbit coupling has inverted the bands.", "r²SCAN puts Cu's and Ag's filled d levels too high, so such a compound's gap is typically 0.6 to 1.1 eV too narrow, and can close.", "With spin–orbit coupling a gap in r²SCAN is usually too narrow, unless the bands are inverted, so it needn't be nearer the real one than the gap without."], "caution": "Some of these results are doubtful; see the notes after them.", "values": {"electron_mass_mₑ": 0.48, "electron_masses_by_direction_mₑ": {"at 5° from c": 0.37, "along b": 0.41, "at 5° from the normal to the bc plane": 0.88}, "electron_density_of_states_mass_mₑ": 1.2, "effective_density_of_conduction_states_at_300_K_per_cm3": 3.3e+19, "conduction_bottom_at": "zone-boundary point k = (0.5, 0, −0.5)", "distance_to_the_next_conduction_band_eV": 0.0, "hole_mass_mₑ": 1.3, "hole_masses_by_direction_mₑ": {"along b": 0.49, "at 16° from [10−1]": 7.1, "at 12° from [101]": 44}, "hole_density_of_states_mass_mₑ": 3.3, "effective_density_of_valence_states_at_300_K_per_cm3": 1.5e+20, "valence_top_at": "zone-boundary point k = (0.5, 0, −0.5)", "distance_to_the_next_valence_band_eV": 0.35}, "structure": {"cell": {"a": 7.793, "b": 3.857, "c": 8.235, "beta": 103.99}, "sites": [["Bi", "2e", 0.1905, 0.25, 0.2154], ["Cu", "2e", 0.0888, 0.25, 0.566], ["Mg", "2e", 0.6665, 0.25, 0.1682], ["S", "2e", 0.0993, 0.25, 0.8631], ["S", "2e", 0.5734, 0.25, 0.8517], ["S", "2e", 0.766, 0.25, 0.4816]], "relaxed_in": "r²SCAN", "starting_structure": "a calculated one from the Alexandria database"}, "ground_state": {"method": "r²SCAN", "program": "dft", "energy_above_hull_meV_per_atom": 78, "magnetic_order": "none"}, "notes_on_the_results": {"on_the_method": {"known_error": "Spin–orbit coupling takes much of this crystal's gap, so these masses can be far off, which our tests don't cover."}}, "run_times": {"this_property": ["r²SCAN single point with band energies, 6 runs (12 atoms, 100 k-points): from 8 s (bands at 64 k-points) to 15 s (bands at 320 k-points) on 16 vCPUs (AMD EPYC), summing to 73 s.", "BoltzTraP2, band interpolation and Boltzmann transport (12 atoms, 6 bands, 657 irreducible k-points): 30 s on 4 vCPUs (Intel Xeon).", "Together these used 21 vCPU-minutes."]}}